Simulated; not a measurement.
{"formula": "CaGdCuS3", "space_group": "Cmcm", "property": "relaxed structure and formation energy", "method": {"name": "r²SCAN", "program": "dft", "known_error": "On compounds other than oxides and halides in our tests, it missed measured formation enthalpies by 0.06 eV per atom and volumes by 1.6% on average. Its competing phases and elements may have used any of our builds. Put on one zero, their energies agreed within 0.13 meV per atom in nine of ten, but about one magnetic run in fifty ended in another state."}, "notes": ["A learned potential took the relaxation's first steps, and DFT finished it. No distortion of lower symmetry was looked for, except any that an order of spins or orbitals brings, so the crystal may be unstable against one.", "The hull is built from a list of measured and predicted phases of these elements, in the same method. Most of those were relaxed by a learned potential and then loosely by DFT, which in a few left the potential's cell as it was.", "In our tests the cohesive energies of 22 transition metals missed by 0.4 eV per atom on average, and a compound carries its elements' errors in proportion.", "A label such as S1 counts that element's sites, in the structure's order.", "The gap in r²SCAN is typically 20 to 30% too narrow, by our tests.", "r²SCAN can choose the wrong magnetic order, or give one to a crystal that really has none."], "caution": "Some of these results are doubtful; see the notes after them.", "structure": {"cell": {"a": 3.865, "b": 12.571, "c": 10.37}, "sites": [["Ca", "4c", 0, 0.2461, 0.25], ["Gd", "4a", 0, 0, 0], ["Cu", "4c", 0, 0.5231, 0.25], ["S", "4c", 0, 0.9145, 0.25], ["S", "8f", 0, 0.3591, 0.5791]], "relaxed_in": "r²SCAN", "before_relaxation": {"source": "a calculated one from the Alexandria database", "space_group": "Cmcm", "cell": {"a": 3.875, "b": 12.611, "c": 10.401}, "sites": [["Ca", "4c", 0, 0.2455, 0.25], ["Gd", "4a", 0, 0, 0], ["Cu", "4c", 0, 0.5231, 0.25], ["S", "4c", 0, 0.914, 0.25], ["S", "8f", 0, 0.3589, 0.5787]]}}, "values": {"formation_energy_eV_per_atom": -1.872, "energy_above_hull_meV_per_atom": 8, "cohesive_energy_eV_per_atom": 5.02, "band_gap_eV": 1.5, "gap_is_direct": false, "least_direct_gap_eV": 1.67, "density_g_per_cm3": 4.71, "volume_Å3_per_atom": 20.99, "magnetic_order": "antiferromagnetic", "kind_of_order_is_decided_in_this_method": false, "net_moment_μB_per_formula_unit": 0.0, "dimensions_of_bonding": 3, "is_polar": false, "nearest_neighbours_Å": {"Cu–S": 2.31, "Gd–S": 2.75, "Ca–S": 2.87}, "neighbours": {"Ca": "8 S (2 at 2.87, 4 at 2.94 and 2 at 3.70 Å) and 3 Cu (2 at 3.41 and 1 at 3.48 Å) [1 more S at 4.17 Å]", "Gd": "6 S (4 at 2.75 and 2 at 2.81 Å) and 4 Cu at 3.25 Å [GdS₆ octahedron]", "Cu": "4 S (2 at 2.31 and 2 at 2.37 Å) and 4 Gd at 3.25 Å [CuS₄ tetrahedron, angles 100 to 112°]", "S1": "2 Cu at 2.37 Å (110° apart), 2 Gd at 2.81 Å and 2 Ca at 2.87 Å", "S2": "1 Cu at 2.31 Å, 2 Gd at 2.75 Å and 3 Ca (2 at 2.94 and 1 at 3.70 Å)"}, "shortest_distances_of_other_pairs_Å": {"Ca–Ca": 3.86, "Gd–Gd": 3.86, "Cu–Cu": 3.86}, "lowest_mixture_of_other_formulas": [{"formula": "GdCuS2", "space_group": "P2_1/c", "share_of_atoms": 0.667, "formation_energy_eV_per_atom": -1.59, "structure_is_from": "the Materials Project"}, {"formula": "CaS", "space_group": "Fm-3m", "share_of_atoms": 0.333, "formation_energy_eV_per_atom": -2.461, "structure_is_from": "the Materials Project"}], "energy_above_that_mixture_meV_per_atom": 8}, "notes_on_the_results": {"notes": ["The lowest orders that were compared lie within 1 meV per magnetic atom of each other, so in this method the crystal would order only below about 10 K, if at all, unless other pairs of spins couple more strongly.", "Through its 8 S, Ca shares faces with 2 Ca, edges with 4 Ca, 6 Gd and 3 Cu, and corners with 4 Gd and 4 Cu. Through its 6 S, Gd shares edges with 6 Ca, 2 Gd and 4 Cu, and corners with 4 Ca and 2 Gd (Gd–S–Gd 135°). Through its 4 S, Cu shares edges with 3 Ca and 4 Gd, and corners with 4 Ca and 2 Cu (Cu–S–Cu 110°).", "The formation energy is relative to fcc Ca, ferromagnetic hcp Gd, fcc Cu and orthorhombic S₈.", "Another structure of this formula, one from OQMD in space group Pnma, lies 4 meV per atom below the crystal, which counts as a tie, and has nearly the same volume.", "The magnetic order is undecided, since the lowest states are too close to rank with confidence.", "The gap depends on the order: in r²SCAN and on the same k-points, another state, with a net moment of 7.0 μB per formula unit, has a gap that is 0.23 eV narrower.", "The band gap is indirect, from Γ to the zone-boundary point k = (0, 1, 0). The least direct gap lies at the zone-boundary point k = (0, 1, 0). Here k is in the reciprocal axes of the conventional cell."]}, "run_times": {"relaxation_and_ground_state": ["The learned potential PET-OMat, first guess at the structure, which DFT may not use (12 atoms): 11 s on 4 vCPUs (AMD EPYC).", "r²SCAN single point, 8 runs (spin-polarised): from 13 s (12 atoms, 48 k-points) to 73 s (24 atoms, 24 k-points, light settings) on 4 vCPUs, summing to 5.4 min.", "r²SCAN single point, 5 runs (spin-polarised): from 7 s to 21 s (both of those: 24 atoms, 24 k-points, light settings) on 16 vCPUs, summing to 68 s.", "r²SCAN relaxation (12 atoms, 48 k-points, spin-polarised, 6 steps): 10 s on 16 vCPUs (AMD EPYC).", "r²SCAN single point with band energies, 2 runs (12 atoms, 180 k-points, spin-polarised): 25 s (bands at 16 k-points) and 30 s (bands at 60 k-points) on 16 vCPUs (Intel Xeon).", "Together these used 58 vCPU-minutes."]}}